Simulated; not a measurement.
{"formula": "Li6Pt2Cu", "space_group": "R-3m", "property": "electric field gradients and quadrupole couplings", "method": {"name": "r²SCAN", "program": "dft", "known_error": "These runs use's own PAW data, which differ from the ground state's."}, "notes": ["The gradients are for atoms at rest. Vzz is the tensor's principal value of largest size. A coupling is the size of eQVzz/h, for the isotope's tabulated quadrupole moment Q (Stone, IAEA, INDC(NDS)-0833, 2021).", "Spin–orbit coupling is left out, which can move the gradients at and beside Pt. In our tests it moved some heavy elements' by next to nothing, and Bi's in Bi₂Se₃ by over half.", "We haven't compared a gradient at Pt with measurement, so the known error doesn't cover it."], "caution": "Some of these results are doubtful; see the notes after them.", "values": {"sites": {"Li": {"Vzz_1e21_V_per_m2": 0.1, "asymmetry": 0.0, "isotope": "7Li", "quadrupole_coupling_size_MHz": 0.099, "highest_NQR_line_MHz": 0.05}, "Pt": {"Vzz_1e21_V_per_m2": -23.2, "asymmetry": 0.0, "Vzz_axis": "along c (along its bonds to Cu and Pt)"}, "Cu": {"Vzz_1e21_V_per_m2": -7.3, "asymmetry": 0.0, "isotope": "63Cu", "quadrupole_coupling_size_MHz": 38.8, "highest_NQR_line_MHz": 19.4}}}, "structure": {"cell": {"a": 7.317, "c": 7.738}, "sites": [["Li", "18f", 0.3315, 0, 0], ["Pt", "6c", 0, 0, 0.1743], ["Cu", "3b", 0, 0, 0.5]], "relaxed_in": "r²SCAN", "starting_structure": "a calculated one from the Alexandria database"}, "ground_state": {"method": "r²SCAN", "program": "dft", "energy_above_hull_meV_per_atom": 0, "magnetic_order": "none"}, "notes_on_the_results": {"notes": ["By Löwdin's projections in the DFT code, Pt's d orbitals hold 9.44 electrons, and dxy + dx²−y² − (dxz + dyz)/2 − dz² is +0.14, with z along the axis of Vzz. These counts move charge from anions to cations, so they compare only between sites with like neighbours, and to about 0.03 electron. A positive imbalance makes Vzz more positive, but uneven p orbitals, which aren't counted, often outweigh it.", "The gradient at Pt is what is left of large parts that cancel.", "At Li and Cu, a coarser mesh of k-points may change the gradient by up to a quarter, or by 0.04 × 10²¹ V/m² where it is small."]}, "run_times": {"this_property": ["r²SCAN single point with electric field gradients (9 atoms, 3,456 k-points): 85 s on 4 vCPUs (Intel Xeon).", "r²SCAN single point with electric field gradients on a coarser k-mesh as a check (9 atoms, 2,000 k-points): 34 s on 4 vCPUs (Intel Xeon).", "r²SCAN single point (9 atoms, 10×10×10 k-mesh): 29 s on 4 vCPUs (Intel Xeon).", "Together these used 9.9 vCPU-minutes."]}}